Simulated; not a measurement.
{"formula": "KNaPuSe3", "space_group": "P2_1/m", "property": "band gap", "method": {"name": "HSE06, without phonons or spin–orbit coupling", "program": "dft", "known_error": "We have no test on such magnets, and in our tests on four magnetic dioxides of actinides HSE06 missed the measured gap by 0.3 eV on average."}, "notes": ["The least direct gap is taken within one spin.", "HSE06's band edges were sought on its k-mesh, at points where the ground state's bands lie at or near their edges, and where its own levels pointed to a narrower gap. So a place that symmetry doesn't fix is usually taken from those bands, and is only rough.", "Spin–orbit coupling, which is left out, splits a partly filled f shell, and may change this gap markedly.", "Coordinates of k are in the reciprocal axes of the conventional cell.", "The remaining notes are on the crystal's structure and ground state.", "A partly filled 5f shell has several states in r²SCAN, and a calculation can end in one that is up to 0.1 eV per atom above the lowest, with another gap and another ranking of the magnetic orders.", "r²SCAN puts the filled 5f levels of plutonium too high and the empty ones too low, so the real gap may be much wider than r²SCAN's.", "r²SCAN+rVV10 can choose the wrong magnetic order, or give one to a crystal that really has none."], "caution": "The crystal's structure or ground state is in some doubt; see the notes after the results.", "values": {"band_gap_eV": 1.1, "gap_type": "indirect", "valence_top_at": "zone-boundary point k = (0, 0, 0.5)", "least_direct_gap_eV": 1.23, "least_direct_gap_at": "zone-boundary point k = (0.5, 0, 0)", "band_gap_with_spin_orbit_eV": null}, "structure": {"cell": {"a": 7.684, "b": 4.28, "c": 10.25, "beta": 92.01}, "sites": [["K", "2e", 0.0796, 0.25, 0.1618], ["Na", "2e", 0.7632, 0.25, 0.5067], ["Pu", "2e", 0.4162, 0.25, 0.8144], ["Se", "2e", 0.1181, 0.25, 0.667], ["Se", "2e", 0.4405, 0.25, 0.3264], ["Se", "2e", 0.6944, 0.25, 0.0151]], "relaxed_in": "r²SCAN+rVV10", "starting_structure": "a calculated one from the Alexandria database"}, "ground_state": {"method": "r²SCAN+rVV10", "program": "dft", "energy_above_hull_meV_per_atom": 57, "band_gap_eV": 0.3, "band_gap_with_spin_orbit_eV": 0.2, "magnetic_order": "ferromagnetic", "kind_of_order_is_decided_in_this_method": false}, "notes_on_the_results": {"notes": ["Both edges belong to the majority spin.", "HSE06 with spin–orbit coupling isn't set up here for magnets. The change that the coupling makes in r²SCAN+rVV10 would leave a gap of 1.00 eV, but what it does to this partly filled shell there needn't hold in HSE06.", "The remaining notes are on the crystal's structure and ground state.", "The ground state's moments on plutonium are the spins alone, without the orbital moments that spin–orbit coupling brings. The real moments on plutonium, and their order, may be quite different, or they may vanish.", "The magnetic order is undecided, since the lowest states are too close to rank with confidence.", "The magnetic order is in doubt, since the runs that ranked the orders may have filled the orbitals differently.", "An earlier run with moments ended about 11 meV per atom below the ground state that is given, in a state of the electrons that the final runs didn't find again. So the crystal's energy is probably too high by about that, and the differences between its magnetic orders are in doubt."]}, "run_times": {"this_property": ["HSE06 single point with band energies, 3 runs (12 atoms, 30 k-points, spin-polarised): from 7.8 min (bands at 1 k-point) to 19 min (bands at 9 k-points) on 16 vCPUs (Intel Xeon), summing to 42 min.", "PBEsol+U single point, 2 runs (12 atoms, 8 k-points, spin-polarised): 20 to 60 s each on 4 vCPUs (Intel Xeon).", "PBEsol+U search for the lowest filling of the orbitals (12 atoms, 8 k-points, spin-polarised, light settings): 5.0 min on 4 vCPUs (Intel Xeon).", "Together these used 12 vCPU-hours."]}}